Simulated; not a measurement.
{"formula": "Sr2LaPaAs4", "space_group": "P2/m", "property": "spin–orbit splittings at the band edges", "method": {"name": "r²SCAN with spin–orbit coupling", "program": "dft", "known_error": "In our tests on 11 semiconductors with no atom heavier than tellurium, r²SCAN's split-off energies were typically 5% under the measured ones (in Carrier and Wei, arXiv:cond-mat/0403409), while its gaps are usually too narrow, and its spin splittings have had only one test against measurement (Sakano et al., arXiv:1205.3005)."}, "notes": ["The bands, and so the gap, were made self-consistent with spin–orbit coupling, with no atom moved.", "The crystal has an inversion, which with time reversal keeps every level twofold, so no band's spins are split.", "Coordinates of k are in the reciprocal axes of the conventional cell.", "The remaining notes are on the crystal's structure and ground state.", "Few compounds of Pa have been made, so a missing competing phase is likelier than usual."], "caution": "The crystal's structure or ground state is in some doubt; see the notes after the results.", "structure": {"cell": {"a": 7.496, "b": 4.331, "c": 7.526, "beta": 109.23}, "sites": [["Sr", "1a", 0, 0, 0], ["Sr", "1e", 0.5, 0.5, 0], ["La", "1f", 0, 0.5, 0.5], ["Pa", "1g", 0.5, 0, 0.5], ["As", "2m", 0.2614, 0, 0.7252], ["As", "2n", 0.2749, 0.5, 0.2801]], "relaxed_in": "r²SCAN+rVV10", "starting_structure": "a calculated one from the Alexandria database"}, "values": {"r²SCAN_gap_without_the_coupling_eV": 0.58, "r²SCAN_gap_with_the_coupling_eV": 0.55, "valence_top_at": "zone-boundary point k = (0.5, 0, −0.5)", "conduction_bottom_at": "Γ", "valence_spin_splitting_meV": 0, "valence_spin_splitting_coefficient_α_eV_Å": 0, "conduction_spin_splitting_meV": 0, "conduction_spin_splitting_coefficient_α_eV_Å": 0}, "ground_state": {"method": "r²SCAN+rVV10", "program": "dft", "energy_above_hull_meV_per_atom": 17, "magnetic_order": "none"}, "notes_on_the_results": {"notes": ["Without the coupling, the conduction edge at Γ has three levels within 538 meV. With it, the second pair of levels there lies 307 meV higher than the first, and the third 784 meV higher. The closest fit to one threefold level has a split-off energy of 521 meV, with the reverse of the coupling's sign in p orbitals. That doesn't count as a value, since they may be unrelated f levels of La or Pa.", "Without the coupling, the valence edge isn't a threefold level that lies clear of the other bands, so it gets no split-off energy.", "The remaining notes are on the crystal's structure and ground state.", "At its size, the gap in r²SCAN+rVV10 is typically 20 to 40% too narrow, by our tests, and can be under half the real one."]}, "run_times": {"this_property": ["r²SCAN single point, 2 runs (8 atoms): 14 s (48 k-points) and 29 s (168 k-points) on 4 vCPUs (Intel Xeon).", "r²SCAN single point with band energies (8 atoms, 96 k-points, bands at 144 k-points): 9 s on 16 vCPUs (Intel Xeon).", "r²SCAN single point with band energies (8 atoms, 96 k-points, bands at 20 k-points): 28 s on 4 vCPUs (Intel Xeon).", "r²SCAN+SOC single point with band energies (8 atoms, 60 k-points, with a search for the band edges over many further k-points): 19 s on 16 vCPUs (Intel Xeon).", "Together these used 12 vCPU-minutes."]}}